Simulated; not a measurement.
{"material": "amorphous Y₀.₆Zr₀.₄O₁.₇ on InGaP₂", "family": "amorphous insulators on silicon, germanium and other cubic channels", "design": {"channel": "InGaP2", "host": "Y", "guest": "Zr", "share": 0.4, "nitrogen": 0}, "what": "one periodic stack of amorphous Y₀.₆Zr₀.₄O₁.₇ and InGaP₂(001), with two interfaces", "formula": "Ga24In24Y28Zr19O92P40", "method": "A stack is periodic, with two abrupt interfaces on InGaP₂(001), and has no native oxide, interlayer, hydrogen or fixed charge. Both of the channel's faces end in Ga and In. The insulator has just enough extra anions to take the electrons of the faces' cut bonds. The channel is an unstrained, ordered cell of eight atoms, and not a random alloy. The insulator was melted and quenched between the faces by the learned potential PET-MAD, with every mass set to 25 u, under restraints that keep the channel whole, its back bonds free of anions, the anions apart and the film unpolarised. Then r²SCAN relaxed it for up to about eight steps at one k-point, with the channel's inner planes held, and lined up the two sides by the potentials at their atoms. The insulator's edges are medians over 6 cells of the glass alone, which PET-MAD quenched and r²SCAN relaxed. They are from PBE0 with 1/ε∞ of exact exchange, in one snapshot of PET-MAD's zero-point and 300 K vibrations. The channel's edges are HSE06's at r²SCAN's lattice, with the valence edge raised as spin–orbit coupling raises r²SCAN's. The code is our DFT code, but for the channel's lattice and spin–orbit shift and the glass's ε∞, which are VASP's.", "check_against_measurements": {"summary": "This method failed its check, against internal photoemission from one group on 12 channels and photoemission from seven groups on silicon. Between channels, a change in the insulator's conduction edge over the channel's valence edge was 0.68 eV off (root mean square), where 0.5 was allowed and predicting no change gives 0.70. A change of insulator was 0.69 eV off for electrons, against 0.64, and 0.87 for holes, against 0.92. Without silica, both were about twice as far off as predicting no change. Against internal photoemission, the conduction edges of insulators other than silica lay 0.5 eV too low on silicon, on average, and 0.5 eV too high on germanium. Barriers for holes were 0.7 eV too high on average, and Al₂O₃'s and HfO₂'s on silicon 0.9 to 2.3 eV too high. Nine of the alloy channels weren't compared, SiGe among them. The channel's gap, which the barrier for electrons subtracts, is unchecked, as are the density, the permittivity and the bonds.", "properties": {}}, "caveats": ["The potential feels no long-range field, and it sets where the ions near the interface end up, and so the interface's dipole. Melting eight pairs again in r²SCAN moved their mean barriers by up to 0.7 eV, and the standard errors leave that out.", "A stack has a gap if r²SCAN gives it over 0.3 eV at its one k-point. The others are averaged in, and the mean is unsound if they are the majority.", "By our own rule, a cell is partly crystallised if its cations' strongest Bragg peak is over half a perfect crystal's. Glassy ones have 0.15 to 0.4 of it, and some lie between.", "The hybrid's gaps of these glasses can miss those of real films by about 2 eV either way. Silica's is 9.9 eV against a measured 8.9 (Afanas'ev and Stesmans, 2000)."], "this_stack": {"electron_barrier_ev": 1.67, "hole_barrier_ev": 2.42, "r2scan_gap_at_one_k_point_ev": 2.134}, "mean_of_all_stacks": {"electron_barrier_ev": 1.695, "hole_barrier_ev": 2.395, "percent_with_a_gap": 100.0}, "partly_crystallised": false, "strongest_bragg_peak_of_the_cations": 0.312, "mean_atom_of_the_channel_faces": {"bonds_to_insulator_anions": 2.375, "bonds_to_insulator_cations": 0.0, "bonds_along_the_face": 0.0, "share_with_under_four_bonds": 0.0}, "largest_force_left_ev_angstrom": 0.454, "quench_ps": 13.8, "structure_from_learned_potential": {"lattice_angstrom": [[11.355, 0.0, 0.0], [0.0, 11.355, 0.0], [0.0, 0.0, 31.7]], "sites_fractional": [["Ga", 0.0271, 0.0093, 0.4506], ["In", 0.254, 0.2727, 0.4583], ["Ga", 0.9764, 0.4907, 0.4469], ["In", 0.2611, 0.7452, 0.4504], ["Ga", 0.482, 0.9995, 0.4446], ["In", 0.7723, 0.2663, 0.4516], ["Ga", 0.4939, 0.4858, 0.4433], ["In", 0.7027, 0.7119, 0.4432], ["P", 0.1118, 0.3752, 0.4059], ["P", 0.3778, 0.1403, 0.4043], ["P", 0.118, 0.8649, 0.4044], ["P", 0.3857, 0.6212, 0.4021], ["P", 0.6201, 0.3639, 0.4029], ["P", 0.8941, 0.1259, 0.4075], ["P", 0.6066, 0.8764, 0.4042], ["P", 0.8742, 0.6257, 0.4021], ["Ga", 0.0019, 0.2503, 0.3595], ["In", 0.25, 0.0, 0.3604], ["Ga", 0.9979, 0.75, 0.3587], ["In", 0.2448, 0.4967, 0.3587], ["Ga", 0.4991, 0.2485, 0.358], ["In", 0.7544, 0.003, 0.3608], ["Ga", 0.4962, 0.7493, 0.3571], ["In", 0.7462, 0.4952, 0.357], ["P", 0.1144, 0.125, 0.3134], ["P", 0.3856, 0.375, 0.3134], ["P", 0.1144, 0.625, 0.3134], ["P", 0.3856, 0.875, 0.3134], ["P", 0.6144, 0.125, 0.3134], ["P", 0.8856, 0.375, 0.3134], ["P", 0.6144, 0.625, 0.3134], ["P", 0.8856, 0.875, 0.3134], ["Ga", 0.0, 0.0, 0.2686], ["In", 0.25, 0.25, 0.2686], ["Ga", 0.0, 0.5, 0.2686], ["In", 0.25, 0.75, 0.2686], ["Ga", 0.5, 0.0, 0.2686], ["In", 0.75, 0.25, 0.2686], ["Ga", 0.5, 0.5, 0.2686], ["In", 0.75, 0.75, 0.2686], ["P", 0.1144, 0.375, 0.2239], ["P", 0.3856, 0.125, 0.2239], ["P", 0.1144, 0.875, 0.2239], ["P", 0.3856, 0.625, 0.2239], ["P", 0.6144, 0.375, 0.2239], ["P", 0.8856, 0.125, 0.2239], ["P", 0.6144, 0.875, 0.2239], ["P", 0.8856, 0.625, 0.2239], ["Ga", 0.0, 0.25, 0.1791], ["In", 0.25, 0.0, 0.1791], ["Ga", 0.0, 0.75, 0.1791], ["In", 0.25, 0.5, 0.1791], ["Ga", 0.5, 0.25, 0.1791], ["In", 0.75, 0.0, 0.1791], ["Ga", 0.5, 0.75, 0.1791], ["In", 0.75, 0.5, 0.1791], ["P", 0.1144, 0.125, 0.1343], ["P", 0.3856, 0.375, 0.1343], ["P", 0.1144, 0.625, 0.1343], ["P", 0.3856, 0.875, 0.1343], ["P", 0.6144, 0.125, 0.1343], ["P", 0.8856, 0.375, 0.1343], ["P", 0.6144, 0.625, 0.1343], ["P", 0.8856, 0.875, 0.1343], ["Ga", 0.9989, 0.0018, 0.0894], ["In", 0.2515, 0.2496, 0.0888], ["Ga", 0.0034, 0.4994, 0.0897], ["In", 0.2505, 0.7464, 0.0888], ["Ga", 0.5105, 0.994, 0.09], ["In", 0.7522, 0.2452, 0.0874], ["Ga", 0.5073, 0.491, 0.0897], ["In", 0.7532, 0.7467, 0.088], ["P", 0.1182, 0.3797, 0.0442], ["P", 0.4038, 0.1307, 0.0465], ["P", 0.1216, 0.8858, 0.0438], ["P", 0.3844, 0.608, 0.0472], ["P", 0.6286, 0.3787, 0.0405], ["P", 0.8809, 0.111, 0.0411], ["P", 0.6263, 0.8777, 0.0427], ["P", 0.892, 0.6187, 0.0422], ["Ga", 0.9998, 0.2457, 0.0039], ["In", 0.2913, 0.9854, 0.0036], ["Ga", 0.0015, 0.7619, 0.0032], ["In", 0.2742, 0.4805, 0.9934], ["Ga", 0.5191, 0.2482, 0.9958], ["In", 0.7788, 0.98, 0.983], ["Ga", 0.503, 0.7381, 0.0082], ["In", 0.7731, 0.4877, 0.9886], ["Zr", 0.6588, 0.6047, 0.5381], ["O", 0.4633, 0.6457, 0.6278], ["O", 0.5867, 0.6343, 0.9706], ["O", 0.1893, 0.2609, 0.5971], ["O", 0.3666, 0.819, 0.9847], ["O", 0.4828, 0.4181, 0.8642], ["O", 0.8321, 0.7693, 0.8728], ["O", 0.3543, 0.5882, 0.9394], ["Y", 0.8357, 0.3047, 0.6906], ["O", 0.813, 0.2766, 0.7615], ["Zr", 0.36, 0.2762, 0.8436], ["O", 0.2466, 0.729, 0.8682], ["O", 0.0238, 0.4471, 0.5885], ["Zr", 0.3216, 0.5511, 0.6433], ["O", 0.777, 0.2918, 0.616], ["Zr", 0.5134, 0.4971, 0.9225], ["O", 0.9947, 0.2085, 0.658], ["O", 0.359, 0.0775, 0.9494], ["O", 0.5993, 0.4351, 0.5578], ["O", 0.8647, 0.5911, 0.9382], ["O", 0.9602, 0.4828, 0.7874], ["O", 0.7328, 0.9942, 0.7849], ["Zr", 0.8987, 0.8331, 0.6881], ["Zr", 0.1152, 0.0913, 0.6964], ["O", 0.5116, 0.9401, 0.8026], ["Y", 0.2083, 0.3287, 0.7543], ["O", 0.4072, 0.3827, 0.4761], ["O", 0.6629, 0.4027, 0.6896], ["O", 0.5646, 0.688, 0.7119], ["O", 0.5823, 0.7412, 0.5669], ["Y", 0.4098, 0.812, 0.8398], ["O", 0.5049, 0.1888, 0.5868], ["Y", 0.9454, 0.7496, 0.5118], ["O", 0.598, 0.1605, 0.954], ["O", 0.7886, 0.12, 0.6886], ["O", 0.1537, 0.0077, 0.5555], ["O", 0.4907, 0.9214, 0.6348], ["O", 0.2705, 0.5612, 0.5852], ["O", 0.1988, 0.0058, 0.645], ["O", 0.3121, 0.1915, 0.7891], ["Y", 0.8326, 0.3551, 0.5501], ["O", 0.7552, 0.4928, 0.834], ["O", 0.7396, 0.214, 0.8454], ["O", 0.1172, 0.7193, 0.9569], ["O", 0.2162, 0.2417, 0.6847], ["O", 0.12, 0.1674, 0.975], ["O", 0.2675, 0.6816, 0.5108], ["O", 0.812, 0.5553, 0.5636], ["O", 0.5175, 0.2095, 0.6775], ["O", 0.0606, 0.7203, 0.7964], ["Y", 0.7645, 0.2475, 0.9165], ["Y", 0.7157, 0.5819, 0.7182], ["O", 0.0366, 0.8797, 0.8856], ["O", 0.9509, 0.1954, 0.5596], ["O", 0.9598, 0.9195, 0.4899], ["Y", 0.0004, 0.4426, 0.9196], ["O", 0.252, 0.0008, 0.7251], ["O", 0.0588, 0.1922, 0.7461], ["Y", 0.7009, 0.7308, 0.9258], ["O", 0.9639, 0.0155, 0.8173], ["Zr", 0.5409, 0.3143, 0.7305], ["Y", 0.0541, 0.5912, 0.7209], ["Zr", 0.381, 0.0327, 0.7679], ["O", 0.426, 0.6415, 0.8065], ["O", 0.3866, 0.3871, 0.7306], ["Zr", 0.855, 0.3591, 0.817], ["Y", 0.5524, 0.9953, 0.5694], ["Y", 0.6176, 0.0385, 0.6742], ["O", 0.593, 0.5824, 0.476], ["O", 0.7736, 0.6638, 0.6544], ["O", 0.9454, 0.4619, 0.6765], ["O", 0.873, 0.6955, 0.7373], ["Y", 0.8576, 0.973, 0.8718], ["Y", 0.51, 0.2658, 0.5211], ["Zr", 0.1106, 0.8875, 0.6021], ["Y", 0.3749, 0.7269, 0.5677], ["O", 0.1418, 0.104, 0.4781], ["O", 0.2058, 0.5343, 0.7584], ["Y", 0.177, 0.579, 0.8256], ["O", 0.6357, 0.9018, 0.9481], ["O", 0.9549, 0.9324, 0.6326], ["Zr", 0.2899, 0.7469, 0.9308], ["Y", 0.6089, 0.758, 0.642], ["O", 0.5803, 0.4715, 0.7657], ["Y", 0.5924, 0.3515, 0.622], ["O", 0.0214, 0.7176, 0.6685], ["O", 0.7603, 0.725, 0.5042], ["O", 0.68, 0.6857, 0.7937], ["O", 0.7016, 0.2465, 0.5111], ["O", 0.039, 0.597, 0.4851], ["O", 0.6626, 0.4159, 0.9371], ["Y", 0.3469, 0.2087, 0.6347], ["Zr", 0.6228, 0.0939, 0.8227], ["O", 0.8769, 0.3988, 0.4795], ["Zr", 0.1182, 0.1958, 0.5425], ["O", 0.4065, 0.346, 0.9649], ["O", 0.2484, 0.7893, 0.6161], ["O", 0.7208, 0.8753, 0.6939], ["Y", 0.3316, 0.8719, 0.6744], ["O", 0.8868, 0.8227, 0.9642], ["O", 0.8951, 0.3372, 0.9681], ["O", 0.2873, 0.928, 0.8076], ["O", 0.5356, 0.1747, 0.7708], ["O", 0.1438, 0.3453, 0.5091], ["O", 0.9226, 0.3276, 0.8752], ["Zr", 0.9811, 0.7295, 0.9101], ["Y", 0.1064, 0.8913, 0.8214], ["Zr", 0.5208, 0.0194, 0.9178], ["O", 0.1758, 0.401, 0.944], ["O", 0.3811, 0.9166, 0.5548], ["O", 0.348, 0.9102, 0.462], ["O", 0.246, 0.2177, 0.8841], ["O", 0.987, 0.9604, 0.7194], ["O", 0.4034, 0.3934, 0.6369], ["Y", 0.1521, 0.523, 0.535], ["O", 0.3082, 0.6821, 0.6944], ["Y", 0.6267, 0.8468, 0.7557], ["O", 0.1715, 0.4804, 0.6724], ["Zr", 0.2555, 0.2309, 0.9443], ["Zr", 0.3002, 0.0113, 0.5124], ["Y", 0.863, 0.1051, 0.6169], ["Zr", 0.5862, 0.5531, 0.8234], ["Zr", 0.0867, 0.3549, 0.64], ["O", 0.8391, 0.0769, 0.9294], ["O", 0.416, 0.8673, 0.9045], ["O", 0.5055, 0.059, 0.4997], ["Y", 0.9301, 0.6035, 0.6185], ["Y", 0.3974, 0.5821, 0.7424], ["O", 0.7014, 0.0085, 0.61], ["O", 0.4803, 0.1362, 0.8644], ["O", 0.2444, 0.3958, 0.8235], ["O", 0.4829, 0.9513, 0.7204], ["Y", 0.8772, 0.6535, 0.8103], ["O", 0.5733, 0.6325, 0.8839], ["O", 0.0225, 0.7395, 0.5744], ["O", 0.3162, 0.1846, 0.5215], ["O", 0.0279, 0.5904, 0.8733], ["Y", 0.8864, 0.0875, 0.7595], ["O", 0.655, 0.987, 0.8729]]}, "structure_after_r2scan": {"lattice_angstrom": [[11.355, 0.0, 0.0], [0.0, 11.355, 0.0], [0.0, 0.0, 31.7]], "sites_fractional": [["Ga", 0.0208, 0.0064, 0.4496], ["In", 0.2505, 0.2758, 0.4579], ["Ga", 0.9694, 0.4917, 0.4506], ["In", 0.2562, 0.748, 0.4496], ["Ga", 0.4766, 0.9984, 0.4451], ["In", 0.7653, 0.2649, 0.4515], ["Ga", 0.4904, 0.4846, 0.4444], ["In", 0.6968, 0.7122, 0.4449], ["P", 0.1065, 0.3782, 0.4069], ["P", 0.3761, 0.1413, 0.4045], ["P", 0.1151, 0.8662, 0.4036], ["P", 0.3838, 0.622, 0.4028], ["P", 0.6164, 0.3652, 0.4028], ["P", 0.8908, 0.1273, 0.4073], ["P", 0.6036, 0.8762, 0.4048], ["P", 0.8719, 0.6288, 0.4043], ["Ga", 0.0007, 0.2509, 0.3595], ["In", 0.2502, 0.0002, 0.3602], ["Ga", 0.9961, 0.7491, 0.3587], ["In", 0.2436, 0.4959, 0.3591], ["Ga", 0.4981, 0.248, 0.3578], ["In", 0.7526, 0.0018, 0.3609], ["Ga", 0.4955, 0.7489, 0.3573], ["In", 0.7473, 0.4964, 0.3579], ["P", 0.1144, 0.125, 0.3134], ["P", 0.3856, 0.375, 0.3134], ["P", 0.1144, 0.625, 0.3134], ["P", 0.3856, 0.875, 0.3134], ["P", 0.6144, 0.125, 0.3134], ["P", 0.8856, 0.375, 0.3134], ["P", 0.6144, 0.625, 0.3134], ["P", 0.8856, 0.875, 0.3134], ["Ga", 0.0, 0.0, 0.2686], ["In", 0.25, 0.25, 0.2686], ["Ga", 0.0, 0.5, 0.2686], ["In", 0.25, 0.75, 0.2686], ["Ga", 0.5, 0.0, 0.2686], ["In", 0.75, 0.25, 0.2686], ["Ga", 0.5, 0.5, 0.2686], ["In", 0.75, 0.75, 0.2686], ["P", 0.1144, 0.375, 0.2239], ["P", 0.3856, 0.125, 0.2239], ["P", 0.1144, 0.875, 0.2239], ["P", 0.3856, 0.625, 0.2239], ["P", 0.6144, 0.375, 0.2239], ["P", 0.8856, 0.125, 0.2239], ["P", 0.6144, 0.875, 0.2239], ["P", 0.8856, 0.625, 0.2239], ["Ga", 0.0, 0.25, 0.1791], ["In", 0.25, 0.0, 0.1791], ["Ga", 0.0, 0.75, 0.1791], ["In", 0.25, 0.5, 0.1791], ["Ga", 0.5, 0.25, 0.1791], ["In", 0.75, 0.0, 0.1791], ["Ga", 0.5, 0.75, 0.1791], ["In", 0.75, 0.5, 0.1791], ["P", 0.1144, 0.125, 0.1343], ["P", 0.3856, 0.375, 0.1343], ["P", 0.1144, 0.625, 0.1343], ["P", 0.3856, 0.875, 0.1343], ["P", 0.6144, 0.125, 0.1343], ["P", 0.8856, 0.375, 0.1343], ["P", 0.6144, 0.625, 0.1343], ["P", 0.8856, 0.875, 0.1343], ["Ga", 0.9985, 0.0028, 0.0886], ["In", 0.2502, 0.2502, 0.0886], ["Ga", 0.0023, 0.5014, 0.0891], ["In", 0.2481, 0.7496, 0.0882], ["Ga", 0.509, 0.9954, 0.0896], ["In", 0.7512, 0.2471, 0.087], ["Ga", 0.5053, 0.4928, 0.0898], ["In", 0.7526, 0.7485, 0.0878], ["P", 0.1165, 0.3799, 0.0439], ["P", 0.4017, 0.1308, 0.0463], ["P", 0.1209, 0.8895, 0.0419], ["P", 0.3821, 0.6094, 0.0475], ["P", 0.6243, 0.3803, 0.0408], ["P", 0.8821, 0.1159, 0.0402], ["P", 0.6258, 0.8805, 0.0421], ["P", 0.892, 0.6234, 0.0412], ["Ga", 0.999, 0.2509, 0.0007], ["In", 0.2881, 0.9932, 0.0006], ["Ga", 0.9978, 0.7687, 0.0004], ["In", 0.2729, 0.4789, 0.9939], ["Ga", 0.5123, 0.2506, 0.9957], ["In", 0.7698, 0.9932, 0.9828], ["Ga", 0.5015, 0.7396, 0.0088], ["In", 0.7625, 0.4971, 0.9894], ["Zr", 0.6422, 0.6097, 0.5402], ["O", 0.5043, 0.5732, 0.6334], ["O", 0.5902, 0.6368, 0.9723], ["O", 0.1711, 0.2604, 0.5944], ["O", 0.3663, 0.8229, 0.9856], ["O", 0.48, 0.4385, 0.8619], ["O", 0.8254, 0.7805, 0.8728], ["O", 0.3591, 0.5905, 0.943], ["Y", 0.8239, 0.323, 0.6879], ["O", 0.8018, 0.3018, 0.7591], ["Zr", 0.3722, 0.2981, 0.8345], ["O", 0.2446, 0.7128, 0.871], ["O", 0.0261, 0.4687, 0.5896], ["Zr", 0.3289, 0.5344, 0.6453], ["O", 0.7576, 0.305, 0.6169], ["Zr", 0.5124, 0.505, 0.9221], ["O", 0.9794, 0.2268, 0.655], ["O", 0.3511, 0.0877, 0.9467], ["O", 0.5978, 0.4321, 0.5559], ["O", 0.8558, 0.5998, 0.9396], ["O", 0.9713, 0.4889, 0.7909], ["O", 0.6827, 0.0312, 0.7732], ["Zr", 0.8781, 0.8345, 0.6926], ["Zr", 0.0862, 0.0932, 0.6909], ["O", 0.4751, 0.9688, 0.8033], ["Y", 0.2026, 0.3452, 0.7438], ["O", 0.4021, 0.3843, 0.4777], ["O", 0.6527, 0.4204, 0.6922], ["O", 0.5539, 0.7038, 0.7144], ["O", 0.552, 0.7382, 0.5702], ["Y", 0.3707, 0.8373, 0.8406], ["O", 0.4934, 0.174, 0.5868], ["Y", 0.9285, 0.7511, 0.515], ["O", 0.5951, 0.1612, 0.9558], ["O", 0.7782, 0.1338, 0.6869], ["O", 0.1396, 0.0169, 0.5552], ["O", 0.4819, 0.9139, 0.636], ["O", 0.2709, 0.5711, 0.5886], ["O", 0.2061, 0.025, 0.6433], ["O", 0.2986, 0.2046, 0.7787], ["Y", 0.8048, 0.3627, 0.5495], ["O", 0.7475, 0.5047, 0.8277], ["O", 0.7401, 0.2222, 0.8443], ["O", 0.1144, 0.7299, 0.9543], ["O", 0.2024, 0.2373, 0.6821], ["O", 0.1167, 0.1795, 0.9689], ["O", 0.2533, 0.6859, 0.5109], ["O", 0.7975, 0.5666, 0.566], ["O", 0.5092, 0.2162, 0.6833], ["O", 0.0484, 0.73, 0.7921], ["Y", 0.7639, 0.2599, 0.9163], ["Y", 0.7014, 0.5957, 0.7243], ["O", 0.0303, 0.8908, 0.872], ["O", 0.9327, 0.2074, 0.5586], ["O", 0.9514, 0.9131, 0.4876], ["Y", 0.9912, 0.463, 0.922], ["O", 0.2071, 0.9843, 0.726], ["O", 0.0381, 0.1956, 0.7401], ["Y", 0.7074, 0.7365, 0.9283], ["O", 0.92, 0.0338, 0.8137], ["Zr", 0.5285, 0.3346, 0.7315], ["Y", 0.0404, 0.6019, 0.7211], ["Zr", 0.3398, 0.0377, 0.7655], ["O", 0.4421, 0.6917, 0.8027], ["O", 0.38, 0.4175, 0.7189], ["Zr", 0.8501, 0.3695, 0.8169], ["Y", 0.5445, 0.9895, 0.5701], ["Y", 0.6067, 0.0433, 0.6749], ["O", 0.5865, 0.5836, 0.4774], ["O", 0.768, 0.6868, 0.6578], ["O", 0.94, 0.4756, 0.675], ["O", 0.8664, 0.6999, 0.738], ["Y", 0.8468, 0.985, 0.8726], ["Y", 0.5019, 0.2622, 0.5231], ["Zr", 0.0969, 0.9069, 0.6034], ["Y", 0.3509, 0.7384, 0.5659], ["O", 0.1332, 0.1029, 0.4776], ["O", 0.2012, 0.5664, 0.755], ["Y", 0.1556, 0.5829, 0.8229], ["O", 0.6355, 0.9113, 0.9456], ["O", 0.971, 0.9774, 0.6449], ["Zr", 0.2906, 0.7464, 0.9324], ["Y", 0.5882, 0.7462, 0.6458], ["O", 0.5586, 0.4972, 0.7663], ["Y", 0.572, 0.3804, 0.6247], ["O", 0.0113, 0.7323, 0.67], ["O", 0.7403, 0.7357, 0.5076], ["O", 0.6828, 0.7036, 0.7924], ["O", 0.6906, 0.2424, 0.5104], ["O", 0.0249, 0.5938, 0.4919], ["O", 0.6558, 0.4175, 0.9378], ["Y", 0.329, 0.1896, 0.6294], ["Zr", 0.6059, 0.1166, 0.8234], ["O", 0.863, 0.4008, 0.4802], ["Zr", 0.099, 0.1989, 0.5398], ["O", 0.4, 0.347, 0.9647], ["O", 0.2305, 0.8048, 0.6148], ["O", 0.7035, 0.8855, 0.699], ["Y", 0.3167, 0.8802, 0.6733], ["O", 0.8907, 0.8356, 0.9602], ["O", 0.891, 0.3456, 0.9679], ["O", 0.2466, 0.9461, 0.8084], ["O", 0.5189, 0.2481, 0.7878], ["O", 0.1323, 0.3476, 0.5072], ["O", 0.9121, 0.3493, 0.8767], ["Zr", 0.9877, 0.7558, 0.9051], ["Y", 0.0636, 0.9193, 0.7953], ["Zr", 0.5159, 0.0289, 0.9172], ["O", 0.1711, 0.4145, 0.9424], ["O", 0.365, 0.9273, 0.5563], ["O", 0.3428, 0.9102, 0.4632], ["O", 0.253, 0.2491, 0.8764], ["O", 0.9616, 0.9538, 0.7302], ["O", 0.3793, 0.3712, 0.6287], ["Y", 0.1524, 0.5188, 0.5362], ["O", 0.3295, 0.6861, 0.6843], ["Y", 0.5932, 0.8612, 0.7594], ["O", 0.1716, 0.476, 0.6756], ["Zr", 0.2524, 0.244, 0.9374], ["Zr", 0.2912, 0.0192, 0.5112], ["Y", 0.846, 0.1211, 0.6167], ["Zr", 0.5784, 0.5798, 0.824], ["Zr", 0.0822, 0.3632, 0.6383], ["O", 0.8339, 0.0889, 0.9299], ["O", 0.4051, 0.8767, 0.9049], ["O", 0.4947, 0.0584, 0.5004], ["Y", 0.9198, 0.6172, 0.6198], ["Y", 0.3907, 0.6028, 0.7429], ["O", 0.6944, 0.0092, 0.6115], ["O", 0.4755, 0.1551, 0.8679], ["O", 0.2644, 0.4192, 0.8116], ["O", 0.4512, 0.9645, 0.72], ["Y", 0.8714, 0.6632, 0.8133], ["O", 0.5799, 0.639, 0.8859], ["O", 0.991, 0.7723, 0.5793], ["O", 0.3056, 0.1908, 0.5212], ["O", 0.0099, 0.6058, 0.871], ["Y", 0.8527, 0.1073, 0.7557], ["O", 0.6464, 0.9994, 0.8696]]}, "definitions": "The barrier for holes is the channel's valence edge less the insulator's, and that for electrons is the insulator's conduction edge less the channel's. By our own rule, the glass's valence edge passes over one filled level for every 20 anions, which in oxides usually puts it 0.2 to 0.7 eV under the highest, and with nitrogen can put it further. Its conduction edge passes over up to as many empty levels that are spread over fewer than ten atoms.", "run_times": ["r²SCAN and HSE06 on the channel's crystal in our DFT code (8 atoms): 85 s on 16 vCPUs (Intel Xeon).", "melt, quench and vibrations of the glass with PET-MAD, 6 runs (100 atoms): 1,414 to 1,990 s each on 4 vCPUs (AMD EPYC).", "r²SCAN relaxation of the glass in our DFT code, 6 runs (100 atoms): 198 to 527 s each on 16 vCPUs (AMD EPYC, Intel Xeon).", "levels of the glass in our DFT code, once with HSE06 and twice with dielectric-dependent PBE0, 6 runs (100 atoms): 188 to 588 s each on 16 vCPUs (AMD EPYC, Intel Xeon).", "melt and quench of the insulator on the channel with PET-MAD, 10 runs (227 atoms): 833 to 1,449 s each on 16 vCPUs (AMD EPYC).", "r²SCAN relaxation of the stack in our DFT code, 10 runs (227 atoms): 212 to 388 s each on 16 vCPUs (AMD EPYC, Intel Xeon)."]}